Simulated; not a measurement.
{"formula": "ZnSc2O4", "space_group": "Fd-3m", "property": "point defect", "of": {"defect": "interstitial Sc"}, "method": {"name": "DD-RSH-CAM supercell at one k-point, with the atoms held where r²SCAN left them after a search in PBEsol, and corrected for its size", "program": "VASP 6.6.1, with our DFT code for the band gap and the permittivities, and pydefect 0.10.1 for the correction", "known_error": "This sort of defect wasn't checked systematically, but donors' levels deeper than 0.1 eV were 0.4 eV from measured ones on average, and anion vacancies' 0.2 eV."}, "notes": ["Charges from +3 to +1 were calculated, in a supercell of 84 atoms whose images lie 10.7 Å apart. There, at one mean-value k-point, away from Γ, VASP relaxed nine defect structures with PBEsol, and then, with r²SCAN, the best at each charge that the defect held. A relaxation stops, often at its first step in the second functional, once it is predicted to gain under 4 meV more in the first or 8 meV in the second, and that gain is counted. One that runs out of steps may have up to 50 meV left. The size correction (after Kumagai and Oba) uses a static permittivity of 15.5.", "VASP then ran DD-RSH-CAM on four of the defect's structures and on the perfect cell, with the atoms held. Those are the states that were stable in r²SCAN or might become so, with any other spin that lay lowest in PBEsol but that neither of the two could hold, and the hybrid hasn't tested any other charge. The valence-band top is the perfect cell's highest level, moved by r²SCAN's step from its k-point to the true top, and the gap of 6.4 eV is DD-RSH-CAM's by our DFT code. DD-RSH-CAM's share of exact exchange falls from 100% at short range to 24% at long range, which is the inverse of the crystal's electronic permittivity, and is half way between at 0.3 Å.", "Where Sc has a partly filled d or f shell, its levels are less sure, since its structures and spins come from semilocal functionals, and a hybrid too can misplace such a shell.", "Each charge's spin was chosen at a k-point that splits degenerate levels, and in PBEsol unless another came close there, so a higher one may be the true one. Only its likeliest places were calculated, so a lower one may have been missed. Only the nearest neighbours are listed, so longer bonds may be left out.", "The remaining notes are on the crystal's structure and ground state.", "The gap in r²SCAN is typically 20 to 30% too narrow, by our tests."], "caution": "Some of these results are doubtful; see the notes after them.", "values": {"host_band_gap_eV": 6.41, "stable_charges": [3, 2, 1, 0], "further_charges_may_be_stable": true, "transition_levels": [{"charges": "+3/+2", "above_valence_band_eV": 5.72, "below_conduction_band_eV": 0.69}, {"charges": "+2/+1", "above_valence_band_eV": 5.93, "below_conduction_band_eV": 0.48}, {"charges": "+1/0", "above_valence_band_eV": null, "below_conduction_band_eV": null}]}, "structure": {"origin_choice": 2, "cell": {"a": 8.727}, "sites": [["Zn", "8a", 0.125, 0.125, 0.125], ["Sc", "16d", 0.5, 0.5, 0.5], ["O", "32e", 0.2587, 0.2587, 0.2587]], "relaxed_in": "r²SCAN", "starting_structure": "a calculated one from the Open Quantum Materials Database"}, "ground_state": {"method": "r²SCAN", "program": "our DFT code", "energy_above_hull_meV_per_atom": 41, "magnetic_order": "none"}, "notes_on_the_results": {"notes": ["As the Fermi level rises through the gap, the defect's charge goes from +3 to +2, then +1, then 0. (+3/+2) lies 5.72 eV above the valence-band top and 0.69 eV below the conduction-band bottom. (+2/+1) lies 5.93 eV above the valence-band top and 0.48 eV below the conduction-band bottom. (+1/0) isn't settled: at a charge of 0, its electron might trap itself in so polar a crystal, and no distortion that would trap it was calculated. It isn't known whether the defect can turn negative.", "Counting from the valence-band top, the study from r²SCAN's energies, in HSE06's gap of 4.9 eV, has (+3/+2) at 4.26 eV; (+2/+1) unsettled at 4.69 eV; (+1/0) not settled. That puts (+3/+2) 0.62 eV below HSE06's conduction-band bottom. That study's energy at a charge of +2 isn't plain r²SCAN's, whose self-interaction tends to spread a carrier. The trapped electron's energy is taken from its orbital, as calculated in the same structure without that carrier.", "At a charge of +3, it has 6 O at 2.03 to 2.27 Å, and 2 Zn atoms have moved 1.2 to 1.3 Å away from it. At a charge of +2, with one unpaired electron and 64% of the atoms' spin on one Sc, it has 6 O at 2.10 to 2.31 Å and 1 Zn at 2.53 Å, and one Zn atom has moved 1.1 Å away from it. At a charge of +1, it has 6 O at 2.18 to 2.24 Å and 2 Zn at 2.35 Å.", "With self-interaction taken out, the study in r²SCAN traps an electron 0.62 eV from the conduction-band bottom, at a charge of +2. Methods can differ by half an eV or more on such a carrier, even on one structure.", "The charge +2 is stable by only 0.10 eV, which is within this method's error, so it may not be stable at all. In our tests on nine oxides of Zn, Cd or main-group metals, DD-RSH-CAM's gap was always wider than the measured one, by 0.7 eV on average. So this gap may be too wide, and levels may lie nearer one edge or both than is given."]}, "run_times": {"this_property": ["Our DFT code, r²SCAN DFPT permittivity and Born charges with their ground state (14 atoms, 4×4×4 k-mesh, further k-points of its own for the field's response): 38 s on 4 vCPUs (AMD EPYC 7R43).", "Our DFT code, RPA@r²SCAN dielectric matrix at one q-point with its ground state (14 atoms, 4 k-points, 693 empty bands, 150 eV screening cutoff): 6 s on 16 vCPUs (AMD EPYC).", "Our DFT code, DD-RSH-CAM single point (14 atoms, 3×3×3 k-mesh): 6 s on 16 vCPUs (Intel Xeon 6975P-C).", "Our DFT code, r²SCAN single point (14 atoms, 4×4×4 k-mesh): 3 s on 4 vCPUs (AMD EPYC 9R45).", "Our DFT code, HSE06 single point (14 atoms, 3×3×3 k-mesh): 9 s on 16 vCPUs (AMD EPYC).", "Our DFT code, r²SCAN single point with band energies (14 atoms, 5×5×5 k-mesh, bands at 4 k-points): 6 s on 4 vCPUs (Intel Xeon Platinum 8375C).", "Our DFT code, r²SCAN DFPT Γ-point phonons, permittivity and Born charges with their ground state (14 atoms, 4×4×4 k-mesh, further k-points of its own for the field's response): 87 s on 4 vCPUs (Intel Xeon Platinum 8375C).", "pydefect, finite-size charge corrections, 22 runs: 2 to 4 s each on 4 vCPUs (AMD EPYC), summing to 57 s.", "Its runs, timed or not, include those on the perfect crystal, and the semilocal search for the defect's structures."]}}